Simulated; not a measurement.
{"formula": "Au3NbTe4", "space_group": "P-43m", "property": "point defect", "of": {"defect": "interstitial H"}, "method": {"name": "DD-RSH-CAM supercell at one k-point, with the atoms held where r²SCAN+rVV10 left them after a search in PBEsol, and corrected for its size", "program": "VASP 6.6.1, with our DFT code for the band gap and the permittivities, and pydefect 0.10.1 for the correction", "known_error": "Hydrogen's levels were 0.13 eV from measured ones on average in eight semiconductors."}, "notes": ["Charges from +1 to −1 were calculated, in a supercell of 48 atoms whose images lie 10.8 Å apart. There, at one mean-value k-point, away from Γ, VASP relaxed eleven defect structures with PBEsol, and then, with r²SCAN+rVV10, the best at each charge that the defect held. A relaxation stops, often at its first step in the second functional, once it is predicted to gain under 4 meV more in the first or 8 meV in the second, and that gain is counted. One that runs out of steps may have up to 50 meV left. The size correction (after Kumagai and Oba) uses a static permittivity of 11.1.", "Only its likeliest places were calculated, so a lower one may have been missed. Only the nearest neighbours are listed, so longer bonds may be left out.", "The remaining notes are on the crystal's structure and ground state.", "Without spin–orbit coupling, a narrow gap in r²SCAN+rVV10 of a compound of Sb, Te, Hg or Tl can be too wide as well as too narrow."], "values": {"host_band_gap_eV": 1.66, "stable_charges": [1, -1], "transition_levels": [{"charges": "+1/-1", "above_valence_band_eV": 0.37, "below_conduction_band_eV": 1.3}]}, "structure": {"cell": {"a": 6.209}, "sites": [["Au", "3c", 0, 0.5, 0.5], ["Nb", "1b", 0.5, 0.5, 0.5], ["Te", "4e", 0.2462, 0.2462, 0.2462]], "relaxed_in": "r²SCAN+rVV10", "starting_structure": "a calculated one from the Alexandria database"}, "ground_state": {"method": "r²SCAN+rVV10", "program": "our DFT code", "energy_above_hull_meV_per_atom": 1, "magnetic_order": "none"}, "notes_on_the_results": {"notes": ["VASP then ran DD-RSH-CAM on three of the defect's structures and on the perfect cell, with the atoms held. Those are the states that were stable in r²SCAN or might become so, and the hybrid hasn't tested any other charge. The valence-band top is the perfect cell's highest level, moved by r²SCAN's step from its k-point to the true top, and the gap of 1.7 eV is DD-RSH-CAM's by our DFT code. These values leave out spin–orbit coupling, which narrows the ground state's gap by 0.09 eV. DD-RSH-CAM's share of exact exchange falls from 100% at short range to 10% at long range, which is the inverse of the crystal's electronic permittivity, and is half way between at 0.4 Å. Where a band edge is made of d levels whose shell isn't full, DD-RSH-CAM's gap can be far too wide: by 1 to 3 eV in the monoxides from MnO to NiO (Liu et al., 2020, J. Phys.: Condens. Matter 32, 015502). In our tests it is 0.7 eV too wide in TiO₂, whose shell is empty, and in LiCoO₂, whose cobalt has no moment, it is 6.5 eV where HSE06 gives 4.2.", "As the Fermi level rises through the gap, the defect's charge goes from +1 to −1. (+1/−1) lies 0.37 eV above the valence-band top and 1.30 eV below the conduction-band bottom. It takes more than one electron at once (negative U), and there the charge 0 lies 0.13 eV higher.", "Counting from the valence-band top, the study from r²SCAN+rVV10's energies, in HSE06's gap of 1.6 eV, has (+1/−1) at 0.36 eV. That puts (+1/−1) 1.21 eV below HSE06's conduction-band bottom.", "At a charge of +1, it has 1 Au at 1.63 Å. At a charge of −1, it has 1 Nb at 1.75 Å."]}, "run_times": {"this_property": ["Our DFT code, r²SCAN DFPT permittivity and Born charges with their ground state (8 atoms, 5×5×5 k-mesh, further k-points of its own for the field's response): 20 s on 16 vCPUs (AMD EPYC).", "Our DFT code, RPA@r²SCAN dielectric matrix at one q-point with its ground state (8 atoms, 4 k-points, 998 empty bands, 150 eV screening cutoff): 18 s on 16 vCPUs (Intel Xeon).", "Our DFT code, DD-RSH-CAM single point (8 atoms, 54 k-points): 55 s on 16 vCPUs (Intel Xeon).", "Our DFT code, DD-RSH-CAM's screened stand-in single point with band energies (8 atoms, 54 k-points, bands at 4 k-points): 2.2 min on 16 vCPUs (Intel Xeon).", "Our DFT code, r²SCAN single point, 2 runs (8 atoms): 8 s (54 k-points) and 11 s (256 k-points) on 4 vCPUs (AMD EPYC).", "Our DFT code, r²SCAN single point with band energies, 2 runs (8 atoms, 54 k-points): 11 s (bands at 14 k-points) and 13 s (bands at 19 k-points) on 4 vCPUs (AMD EPYC).", "Our DFT code, HSE06 single point with band energies (8 atoms, 54 k-points, bands at 4 k-points): 65 s on 16 vCPUs (AMD EPYC).", "Our DFT code, r²SCAN single point with band energies (8 atoms, 5×5×5 k-mesh, bands at 4 k-points): 12 s on 4 vCPUs (AMD EPYC).", "Our DFT code, r²SCAN DFPT Γ-point phonons, permittivity and Born charges with their ground state (8 atoms, 5×5×5 k-mesh, further k-points of its own for the field's response): 48 s on 16 vCPUs (AMD EPYC).", "pydefect, finite-size charge corrections, 14 runs: 2 to 3 s each on 4 vCPUs (AMD EPYC), summing to 37 s.", "Its runs, timed or not, include those on the perfect crystal, and the semilocal search for the defect's structures."]}}